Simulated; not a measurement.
{"formula": "Ca2TaMoO6", "space_group": "P2_1/c", "property": "band gap and magnetic moments under pressure", "method": {"name": "r²SCAN+U (U = 2.7 eV on Mo), from cells of slightly less and more volume with the shape and atoms relaxed, at 0 K", "program": "dft", "known_error": "In our tests of r²SCAN on nine mostly stiff crystals without moments, the gap's dE/d ln V was on average 1.0 eV from the measured one and its dE/dP 7 meV per GPa, though a soft crystal's error per GPa can be many times that, and those tests say nothing of a magnet's slopes."}, "notes": ["The slopes leave out spin–orbit coupling, which can change them.", "The remaining notes are on the crystal's structure and ground state.", "The gap in r²SCAN+U may be too narrow, but a U on Mo or W can also open a gap in a crystal that is really a metal.", "r²SCAN+U can choose the wrong magnetic order, or give one to a crystal that really has none."], "caution": "The crystal's structure or ground state is in some doubt; see the notes after the results.", "values": {"gap_slope_with_pressure_meV_per_GPa": -11.4, "gap_slope_with_log_volume_eV": 1.98, "least_direct_gap_slope_with_log_volume_eV": 1.37, "log_moment_slope_with_log_volume": 0.15, "hydrostatic_bulk_modulus_GPa": 174}, "structure": {"cell": {"a": 5.488, "b": 5.68, "c": 9.567, "beta": 124.73}, "sites": [["Ca", "4e", 0.2342, 0.0529, 0.7476], ["Mo", "2a", 0, 0, 0], ["Ta", "2d", 0.5, 0, 0.5], ["O", "4e", 0.1592, 0.1931, 0.4517], ["O", "4e", 0.2532, 0.7122, 0.4434], ["O", "4e", 0.3595, 0.0376, 0.2585]], "relaxed_in": "r²SCAN+U (U = 2.7 eV on Mo)", "starting_structure": "a guess, made by putting other elements into a known structure and scaling its cell"}, "ground_state": {"method": "r²SCAN+U", "program": "dft", "energy_above_hull_meV_per_atom": 0, "band_gap_eV": 2.54, "band_gap_with_spin_orbit_eV": 2.5, "magnetic_order": "antiferromagnetic"}, "notes_on_the_results": {"notes": ["With 2% less and more volume (steps of 0.02 in ln V), and the shape and atoms relaxed, in the same magnetic order, the pressure changes by +3.63 and −3.34 GPa, which is a bulk modulus of 174 GPa. Each 1% of volume changes a by 0.37%, b by 0.28% and c by 0.38%, and the angles too.", "The r²SCAN+U gap changes by −40 meV when squeezed and by +39 meV when stretched, so dE/d ln V is 1.98 eV and dE/dP is −11.4 meV per GPa.", "The least direct gap changes by −28 meV when squeezed and by +27 meV when stretched, so its dE/d ln V is 1.37 eV and its dE/dP is −7.9 meV per GPa.", "The integral of the spin density's size, which is 0.30 μB per atom, changes by −0.29% when squeezed and by +0.29% when stretched, so d ln m/d ln V is 0.15.", "The remaining notes are on the crystal's structure and ground state.", "In rougher runs, whose k-points may differ, another magnetic order lies only 0.2 meV per Mo below the one that is given, and has a gap in r²SCAN+U that is about 0.3 eV wider."]}, "run_times": {"this_property": ["r²SCAN+U relaxation in a fixed cell, 7 runs (20 atoms, 150 k-points, spin-polarised): from 24 s (2 steps) to 1.7 min (4 steps) on 16 vCPUs, summing to 8.0 min.", "r²SCAN+U single point with band energies, 3 runs (20 atoms, 150 k-points, spin-polarised): from 61 s (bands at 82 k-points) to 88 s (bands at 62 k-points) on 16 vCPUs, summing to 3.6 min.", "Together these used 3.1 vCPU-hours."]}}